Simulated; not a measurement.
{"formula": "Hf3V8Al", "space_group": "R3m", "property": "plasma frequency and Fermi velocity", "method": {"name": "r²SCAN", "program": "The DFT code and BoltzTraP2 26.3.1", "known_error": "In our tests on 28 metals, its plasma frequencies missed the measured ones by 13% in the median and were mostly too high, most of all in the magnets Fe and FeSn, at 1.7 and 2.6 times the measured."}, "notes": ["BoltzTraP2 interpolated the bands from 775 irreducible k-points. The sums over the Fermi surface are at 300 K, without spin–orbit coupling, averaged over magnetic domains. The plasma frequency is Drude's, unscreened. All electrons are taken to have one mean free path λ, which isn't calculated. Correlations that make electrons heavier are left out.", "These are the figures of the magnetic order that is given, and can change much with that order.", "The remaining notes are on the crystal's structure and ground state.", "r²SCAN can give a metal moments that are too large, or that the real one lacks, and can choose the wrong order."], "caution": "The crystal's structure or ground state is in some doubt; see the notes after the results.", "structure": {"cell": {"a": 5.163, "c": 25.293}, "sites": [["Hf", "3a", 0, 0, 0], ["Hf", "3a", 0, 0, 0.1244], ["Hf", "3a", 0, 0, 0.5004], ["V", "3a", 0, 0, 0.3136], ["V", "3a", 0, 0, 0.8108], ["V", "9b", 0.1638, 0.8362, 0.3952], ["V", "9b", 0.1652, 0.8348, 0.8957], ["Al", "3a", 0, 0, 0.6252]], "relaxed_in": "r²SCAN", "starting_structure": "a calculated one from the Alexandria database"}, "values": {"plasma_frequency_eV": 2.33, "rms_fermi_velocity_1e5_m_per_s": 1.77, "resistivity_times_mean_free_path_1e-16_ohm_m2": 18.4, "lowest_plasma_frequency_eV": 2.18, "highest_plasma_frequency_eV": 2.41, "resistivity_times_mean_free_path_along_best_axis_1e-16_ohm_m2": 17.3, "resistivity_times_mean_free_path_along_worst_axis_1e-16_ohm_m2": 21.0, "spin_polarisation_of_current_percent": -6}, "ground_state": {"method": "r²SCAN", "program": "dft", "energy_above_hull_meV_per_atom": 88, "magnetic_order": "ferrimagnetic", "kind_of_order_is_decided_in_this_method": false}, "notes_on_the_results": {"notes": ["The plasma frequency is 2.41 eV in the ab plane and 2.18 along c, with a root mean square of 2.33.", "The resistivity times λ is 17.3 × 10⁻¹⁶ Ω m² in the ab plane and 21.0 along c, with a harmonic mean of 18.4.", "The mean plasma frequency is 1.60 eV for the majority spin and 1.70 eV for the minority spin, which add in squares. In these sums the two spins have 0.48 and 0.60 states per eV and atom, with root-mean-square velocities of 1.82 and 1.73 × 10⁵ m/s. With one relaxation time, the current's spin polarisation is 6%, in favour of the minority spin.", "The remaining notes are on the crystal's structure and ground state.", "The magnetic order is undecided, since the lowest states are too close to rank with confidence.", "In its magnetic order, a distortion shifts atoms by up to 0.04 Å, which is averaged out in the structure that is given."]}, "run_times": {"this_property": ["r²SCAN single point with band energies, 6 runs (12 atoms, 500 k-points, spin-polarised): from 46 s (bands at 115 k-points) to 3.7 min (bands at 320 k-points) on 16 vCPUs, summing to 14 min.", "BoltzTraP2, band interpolation and Boltzmann transport, 3 runs (12 atoms, 22 bands): from 5 s (115 irreducible k-points) to 10 s (775 irreducible k-points) on 4 vCPUs (AMD EPYC), summing to 22 s.", "Together these used 3.8 vCPU-hours."]}}